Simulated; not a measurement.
{"title": "First ligand exchange, on α-cristobalite SiO₂(101) with 4.9 single silanols per nm²: GeH₄ binds at O–H and loses H as H₂", "sort": "first ligand exchange", "process": "Steps of this sort occur in a precursor's half-cycle of atomic layer deposition. These molecules and this surface are one of many combinations that were calculated for comparison, and need not be a working process.", "equation": "O–H* + GeH₄ → O–GeH₃* + H₂", "notation": "A star marks what is bound to the surface.", "surface": "α-cristobalite SiO₂(101) with 4.9 single silanols per nm²", "molecules": ["GeH₄, germane", "H₂, hydrogen"], "series": [{"series": "on several surfaces: GeH₄ binds at X–H and loses H as H₂", "what_changes": "the surface", "here": "α-cristobalite SiO₂(101) with 4.9 single silanols per nm²"}, {"series": "on α-cristobalite SiO₂(101) with 4.9 single silanols per nm²: MH₄ binds at O–H and loses H as H₂", "what_changes": "the central atom M", "here": "Ge"}, {"series": "on α-cristobalite SiO₂(101) with 4.9 single silanols per nm²: GeL₄ binds at O–H and loses L as HL", "what_changes": "the ligand L", "here": "H"}, {"series": "on α-cristobalite SiO₂(101) with 4.9 single silanols per nm²: a precursor of Ge binds at O–H and loses H as H₂", "what_changes": "the rest of the precursor", "here": "GeH₄"}], "method": {"slab": "The slab was cut from the bulk crystal, with two sheets of tetrahedra. Its lowest layers are held at the bulk's places, and their cut bonds are capped with H. Its top was annealed with the learned potential PET-MAD-S 1.6, and r²SCAN+rVV10 then chose among several forms. The cell has r²SCAN+rVV10's own lattice constants. For this record DFT relaxed all but the 40 held atoms of the slab's 112 (Si₃₂H₁₆O₆₄), in a periodic cell of 12.86 by 12.86 Å at 99° (1.63 nm²) that is 27.5 Å high. Any DFT that went into making the slab beforehand, as for its lattice constants, was done in our DFT code, another plane-wave PAW code.", "dft": "Plane-wave PAW DFT in VASP 6.6.1, with a cutoff of 500 eV, the Γ point alone, Gaussian smearing of 0.01 eV and a dipole correction. Each gas is one molecule in a box, at the same cutoff. The PAW datasets are VASP's Ge_d, H_GW, O_GW_new and Si, whose projectors are applied in real space on slabs. Structures were converged on r²SCAN+rVV10's own forces, to 0.03 eV/Å unless a doubt says otherwise, by our optimiser, in which a learned potential only chooses the next point. Each energy is then a single point from a fresh start, with its total moment held at a whole number. Where a closed shell on a slab had orbitals that polarise easily, or a narrow gap, a start with opposed moments was tried too, and a triplet if that won, if the gap was narrow or, in r²SCAN+rVV10, if one atom had filled and empty levels close together. A molecule with a small gap was tried at other total moments. Other methods began from r²SCAN+rVV10's moments, and on a slab kept an open shell's total. The lowest state is given, and that search can miss a lower one. The values in HSE06-D3(BJ), rev-vdW-DF2 and RPBE are such single points on r²SCAN+rVV10's structures, and not those methods' own minima or saddles. RPBE has no dispersion term, so can put a state that dispersion binds, as it does a large adsorbed molecule, far too high. Short launches in RPBE start each run, seed its spins, and print the charges of r²SCAN+rVV10's orbitals, which they then hold still. Their energies and forces, of which VASP can warn, aren't used.", "search": "Paths were searched with the potential PET-MAD (PET-MAD-S 1.6, learned from r²SCAN without spin), with D3(BJ) added. From 8 choices of reacting atoms it relaxed 224 poses with the bonds half made, tried to climb from 32 of them to saddles, and drove the bonds from 20 other starts, and found 52 paths, repeats included. The choices were of these sorts: at an OH bonded to one Si, with that group's own hydrogen; at an OH bonded to one Si, whose proton is passed on by an OH bonded to one Si. A second learned potential made 161 further searches for saddles and relaxed 200 poses of the adsorbed gas. 10 of the lowest paths were then tried in DFT. The record gives one that runs downhill from the gas if there is one, and otherwise the lowest, preferring those without side reactions. Each saddle has a negative curvature in DFT, and was followed down on both sides. A lower path, or another reaction altogether, may exist. Any barrier between the gas and the path's start wasn't searched for in DFT.", "clusters": "A value “on a cluster” is the slab's in HSE06-D3(BJ), plus the named method's less HSE06-D3(BJ)'s on H8GeOSi, which is cut from each structure around the reacting atoms, with H on its 3 cut bonds. A gas is its own cluster. Those runs are PySCF's, all-electron and scalar-relativistic (X2C), with density fitting and no counterpoise correction. The functionals are in x2c-TZVPPall with added diffuse functions, and the VV10 and rVV10 terms are evaluated on densities that were converged without them. CCSD(T) is on restricted Hartree–Fock orbitals in x2c-TZVPPall, with a frozen core, and without the empty natural orbitals that MP2 and HSE06 hardly fill. MP2 adds those orbitals and the step to x2c-QZVPPall with diffuse functions, without extrapolating. Whatever the cluster leaves out, such as most of a molecule's binding by dispersion, stays the hybrid's. As a test of the cut, the change from r²SCAN+rVV10 to HSE06-D3(BJ) in the barrier differs by 0.02 eV between cluster and slab, or 1% of that value. In six other cases, ωB97M-V's values on a cluster lay a mean 0.07 eV (6%) from its values on the whole slab in our DFT code, mostly binding more, and 0.19 eV (25%) for one adsorption.", "zero_point_terms": "They are harmonic, from the vibrations of 8 atoms at and around the reacting bonds, with all the others held. Each is for r²SCAN+rVV10's own states, and needn't suit a method whose value is between others. DFT's are from central differences of 0.03 Å, which soften the turning of an X–H, so that a free H₂'s or HF's reads up to about 200i cm⁻¹. "}, "known_errors": ["This sort of step missed our check against measurements. Against 4 measured apparent activation energies, of silanes with silica's OH and of water with Al–CH₃, with zero-point terms added, r²SCAN+rVV10 was off by 0.27 eV on average (31% of their mean size), and too low in 2. On the same structures the error was 0.26 eV (30%) in HSE06-D3(BJ), 0.28 eV (33%) in rev-vdW-DF2, 0.48 eV (56%) in RPBE. Of 5 differences over 0.3 eV between those cases, r²SCAN+rVV10 had the right sign in 3, and was off by 0.45 eV (55%) on average. One reference was measured in supercritical CO₂, and one is our slope through two measured rates. No barrier of a metal precursor, or on a nitride, was checked. As a rough test of energies, one molecule's ligand exchanges in r²SCAN+rVV10 released this share of a whole cycle's measured heat, which includes the film's condensation: 72% for Al₂O₃. These checks, and any counts of repeated searches, are from calculations in our DFT code, another code. On our DFT code's structures for 81 cases, VASP's barriers and energies differed from that code's by a mean 0.016 eV in r²SCAN+rVV10 (1.4% of their mean size), by 0.009 eV or less in HSE06-D3(BJ) and RPBE (under 1%), and by 0.031 eV in rev-vdW-DF2 (3%). In the 38 quickest of 64 cases that were repeated whole, r²SCAN+rVV10's values differed by a median 0.013 eV (1%). But three of those searches ended with another path or site, and had values up to fourfold, or 1.5 eV, apart.", "In 97 random steps of this kind, searched with one potential, a second search with twice the tries found a path more than 0.1 eV lower, or one with no barrier, in 16, where barriers averaged 0.9 eV. Three slower ones hadn't ended, and neither search can find a mechanism that wasn't among its routes.", "In our DFT code, a finer k-mesh moved barriers and reaction energies by under 0.01 eV on average (under 1%), and by 0.17 eV at most.", "Energies are electronic ones, extrapolated to no smearing, with no zero-point, thermal or entropy terms and no spin–orbit coupling. They hold for this slab and coverage, and the slab's size wasn't varied for this case."], "reacting_bonds": {"site_and_mechanism": "at an OH bonded to one Si, with that group's own hydrogen", "bonds_to_form": ["H102–H114", "Ge113–O98"], "bonds_to_break": ["O98–H102", "Ge113–H114"]}, "outcome": "One saddle was found on the path.", "values": [{"quantity": "barrier", "definition": "The energy of the saddle less that of the adsorbed complex. The path itself starts 0.04 eV above the latter, and no barrier between those two was calculated.", "eV": {"r²SCAN+rVV10": 2.01, "CCSD(T) on a cluster": 2.28, "HSE06-D3(BJ)": 2.04, "rev-vdW-DF2": 1.93, "RPBE": 2.1, "ωB97M-V on a cluster": 2.15}, "agreement": "The slab's 3 methods with dispersion span 0.11 eV, or 5% of r²SCAN+rVV10's value.", "zero_point_term_to_add_eV": {"r²SCAN+rVV10": -0.12}}, {"quantity": "saddle's energy from the gas", "definition": "The energy of the saddle less that of the reactants apart. It's negative where the saddle lies below the gas's level.", "eV": {"r²SCAN+rVV10": 1.78, "CCSD(T) on a cluster": 2.02, "HSE06-D3(BJ)": 1.77, "rev-vdW-DF2": 1.74, "RPBE": 2.21, "ωB97M-V on a cluster": 1.89}, "agreement": "The slab's 3 methods with dispersion agree on the sign, and span 0.04 eV, or 2% of r²SCAN+rVV10's value. RPBE, without dispersion, has the same sign as r²SCAN+rVV10.", "zero_point_term_to_add_eV": {"r²SCAN+rVV10": -0.08}}, {"quantity": "reverse barrier", "definition": "The energy of the saddle less that of the path's end.", "eV": {"r²SCAN+rVV10": 2.05, "CCSD(T) on a cluster": 2.37, "HSE06-D3(BJ)": 2.06, "rev-vdW-DF2": 2.0, "RPBE": 2.11, "ωB97M-V on a cluster": 2.22}, "agreement": "The slab's 3 methods with dispersion span 0.06 eV, or 3% of r²SCAN+rVV10's value.", "zero_point_term_to_add_eV": {"r²SCAN+rVV10": 0.01}}, {"quantity": "largest rise", "definition": "Each method's own largest rise from one state to a later one, between the reactants and the products, among the states that it calculated. In r²SCAN+rVV10 it's from the adsorbed complex to the saddle.", "eV": {"r²SCAN+rVV10": 2.01, "CCSD(T) on a cluster": 2.28, "HSE06-D3(BJ)": 2.04, "rev-vdW-DF2": 1.93, "RPBE": 2.21, "ωB97M-V on a cluster": 2.15}, "agreement": "The slab's 3 methods with dispersion span 0.11 eV, or 5% of r²SCAN+rVV10's value.", "zero_point_term_to_add_eV": {"r²SCAN+rVV10": -0.12}}, {"quantity": "adsorption energy", "definition": "The energy of the adsorbed complex less that of the reactants apart. It's negative where the gas binds, before it reacts. Only places near the reacting sites were searched.", "eV": {"r²SCAN+rVV10": -0.23, "CCSD(T) on a cluster": -0.26, "HSE06-D3(BJ)": -0.27, "rev-vdW-DF2": -0.2, "RPBE": 0.11, "ωB97M-V on a cluster": -0.26}, "agreement": "The slab's 3 methods with dispersion agree on the sign, and span 0.07 eV, or 30% of r²SCAN+rVV10's value. RPBE, without dispersion, has the opposite sign to r²SCAN+rVV10.", "zero_point_term_to_add_eV": {"r²SCAN+rVV10": 0.03}}, {"quantity": "reaction energy", "definition": "The energy of the products apart less that of the reactants apart. It's negative where the step releases energy. The surface after was relaxed from this path's end, and may not be in its lowest form.", "eV": {"r²SCAN+rVV10": -0.21, "CCSD(T) on a cluster": -0.26, "HSE06-D3(BJ)": -0.19, "rev-vdW-DF2": -0.22, "RPBE": 0.06, "ωB97M-V on a cluster": -0.25}, "agreement": "The slab's 3 methods with dispersion agree on the sign, and span 0.03 eV, or 14% of r²SCAN+rVV10's value. RPBE, without dispersion, has the opposite sign to r²SCAN+rVV10.", "zero_point_term_to_add_eV": {"r²SCAN+rVV10": -0.16}}, {"quantity": "reaction energy before anything leaves", "definition": "The energy of the path's end less that of the reactants apart.", "eV": {"r²SCAN+rVV10": -0.27, "CCSD(T) on a cluster": -0.34, "HSE06-D3(BJ)": -0.28, "rev-vdW-DF2": -0.27, "RPBE": 0.11, "ωB97M-V on a cluster": -0.33}, "agreement": "The slab's 3 methods with dispersion agree on the sign, and span 0.01 eV, or 4% of r²SCAN+rVV10's value. RPBE, without dispersion, has the opposite sign to r²SCAN+rVV10.", "zero_point_term_to_add_eV": {"r²SCAN+rVV10": -0.09}}, {"quantity": "desorption energy of what leaves", "definition": "The energy of the products apart less that of the path's end. It includes the surface's relaxation afterwards, and no barrier to it was searched for.", "eV": {"r²SCAN+rVV10": 0.06, "CCSD(T) on a cluster": 0.08, "HSE06-D3(BJ)": 0.09, "rev-vdW-DF2": 0.05, "RPBE": -0.05, "ωB97M-V on a cluster": 0.08}, "agreement": "The slab's 3 methods with dispersion agree on the sign, and span 0.04 eV. RPBE, without dispersion, has the opposite sign to r²SCAN+rVV10.", "zero_point_term_to_add_eV": {"r²SCAN+rVV10": -0.07}}], "rate_constants": {"about": "log₁₀ of rates in s⁻¹ over one saddle at one site, by harmonic transition-state theory. Each takes its method's energies, and r²SCAN+rVV10's quantum vibrations of the atoms that the zero-point terms cover, with those under 50 cm⁻¹ raised to that. The spread is that of the methods with dispersion. It isn't the whole error, since tunnelling, other paths, anharmonic motion and the other atoms' entropy are left out. None is given where a barrier is too low for the theory, or from a molecule that the method binds by under 3kT. They haven't been checked against measurements, and aren't rates of growth or etching.", "tables": [{"of": "From the gas over the saddle. It's for a free site and an ideal gas at 1 Torr, and holds while adsorbed molecules mostly desorb again. None is given where they would mostly fill the site.", "rates": [{"celsius": 100, "log10_per_second": {"r²SCAN+rVV10": -20.5, "CCSD(T) on a cluster": -23.7, "HSE06-D3(BJ)": -20.4, "rev-vdW-DF2": -19.9, "RPBE": -26.3, "ωB97M-V on a cluster": -21.9}, "spread_in_decades": 3.8}, {"celsius": 200, "log10_per_second": {"r²SCAN+rVV10": -15.5, "CCSD(T) on a cluster": -18.1, "HSE06-D3(BJ)": -15.5, "rev-vdW-DF2": -15.1, "RPBE": -20.1, "ωB97M-V on a cluster": -16.7}, "spread_in_decades": 3.0}, {"celsius": 300, "log10_per_second": {"r²SCAN+rVV10": -12.3, "CCSD(T) on a cluster": -14.4, "HSE06-D3(BJ)": -12.3, "rev-vdW-DF2": -11.9, "RPBE": -16.1, "ωB97M-V on a cluster": -13.3}, "spread_in_decades": 2.5}, {"celsius": 400, "log10_per_second": {"r²SCAN+rVV10": -10.0, "CCSD(T) on a cluster": -11.8, "HSE06-D3(BJ)": -10.0, "rev-vdW-DF2": -9.7, "RPBE": -13.3, "ωB97M-V on a cluster": -10.8}, "spread_in_decades": 2.1}]}, {"of": "From the adsorbed complex over the saddle. The molecule can desorb instead, so this doesn't rank gases by how readily they react.", "rates": [{"celsius": 100, "log10_per_second": {"r²SCAN+rVV10": -13.7, "CCSD(T) on a cluster": -17.3, "HSE06-D3(BJ)": -14.2, "rev-vdW-DF2": -12.7, "RPBE": null, "ωB97M-V on a cluster": -15.6}, "spread_in_decades": 4.6}, {"celsius": 200, "log10_per_second": {"r²SCAN+rVV10": -8.3, "CCSD(T) on a cluster": -11.2, "HSE06-D3(BJ)": -8.7, "rev-vdW-DF2": -7.5, "RPBE": null, "ωB97M-V on a cluster": -9.8}, "spread_in_decades": 3.7}, {"celsius": 300, "log10_per_second": {"r²SCAN+rVV10": -4.8, "CCSD(T) on a cluster": -7.2, "HSE06-D3(BJ)": -5.2, "rev-vdW-DF2": -4.2, "RPBE": null, "ωB97M-V on a cluster": -6.1}, "spread_in_decades": 3.0}, {"celsius": 400, "log10_per_second": {"r²SCAN+rVV10": -2.4, "CCSD(T) on a cluster": -4.4, "HSE06-D3(BJ)": -2.7, "rev-vdW-DF2": null, "RPBE": null, "ωB97M-V on a cluster": -3.4}}]}]}, "notes": ["A separate search over sites and conformers found no product of this equation alone that lies more than 0.05 eV below this path's.", "HSE06-D3(BJ)'s exact exchange is on VASP's coarser grid (PRECFOCK = Fast). "], "states": {"about": "All of these are r²SCAN+rVV10's, unless a key names another method. An atom's number is its place in the cell, and a bonded neighbour is any atom within about 1.3 times the sum of the covalent radii, which at a saddle can be a mere contact. Energies count from the surface before the step, with any arriving gas far away. An imaginary wavenumber is from DFT's curvature along a direction that the optimiser's model gave, so its size is roughly a lower limit. Stiff vibrations are the harmonic ones above 1300 cm⁻¹, of the atoms around the reacting bonds alone. A slab's gap and edges are those of the whole thin slab at its k-points, surface states and underside included, so they aren't the material's own. Where a molecule has no bound empty level, its LUMO is a state of its box. The dipole is the whole cell's, and is positive where its positive end is on top. Bader's charges are from VASP's smooth valence density, in basins that critic2 found, and in tests lay up to 0.23 e from those of our DFT code (about 6% of Si's, and 10% of H's). ", "in_order": [{"state": "the surface before the step", "is": "a minimum", "lengths_Å": {"O98–H102": 0.97}, "stiff_vibrations_per_cm": [3706], "bonded_neighbours_Å": {"O98": "H102 0.97, Si74 1.63", "H102": "O98 0.97"}, "bader_charges_e": {"O98": -1.5, "H102": 0.7}, "gap_eV": {"r²SCAN+rVV10": 6.71, "HSE06-D3(BJ)": 7.75}, "band_edges_from_the_vacuum_eV": {"r²SCAN+rVV10": {"highest_filled": -8.31, "lowest_empty": -1.6}, "HSE06-D3(BJ)": {"highest_filled": -9.2, "lowest_empty": -1.45}}, "dipole_e_Å": -0.1}, {"state": "the arriving gas", "is": "a molecule of GeH₄", "lengths_Å": {"Ge113–H114": 1.52}, "stiff_vibrations_per_cm": [2157, 2172, 2174, 2176], "bonded_neighbours_Å": {"Ge113": "H115 1.52, H116 1.52, H114 1.52, H117 1.52", "H114": "Ge113 1.52"}, "bader_charges_e": {"Ge113": 1.25, "H114": -0.31}, "homo_lumo_gap_eV": {"r²SCAN+rVV10": 8.41, "HSE06-D3(BJ)": 8.66}}, {"state": "the adsorbed complex", "is": "a minimum off the path, the lowest that was found with the gas whole, which may lie at another site", "energy_eV": -0.23, "lengths_Å": {"Ge113–H114": 1.52, "H115–H110": 2.01, "Ge113–H110": 2.98}, "stiff_vibrations_per_cm": [2115, 2165, 2181, 2188, 3720], "bonded_neighbours_Å": {"H110": "O106 0.96", "Ge113": "H116 1.52, H117 1.52, H114 1.52, H115 1.53", "H114": "Ge113 1.52", "H115": "Ge113 1.53"}, "bader_charges_e": {"H110": 0.66, "Ge113": 1.25, "H114": -0.3, "H115": -0.33, "sum over the atoms from the gas": 0.03}, "gap_eV": {"r²SCAN+rVV10": 6.67, "HSE06-D3(BJ)": 7.73}, "dipole_e_Å": -0.01}, {"state": "the path's start", "is": "a minimum", "energy_eV": -0.18, "lengths_Å": {"H102–H114": 3.34, "Ge113–O98": 3.34, "O98–H102": 0.97, "Ge113–H114": 1.52}}, {"state": "the saddle", "is": "a saddle", "energy_eV": 1.78, "lengths_Å": {"H102–H114": 1.16, "Ge113–O98": 2.04, "O98–H102": 1.1, "Ge113–H114": 1.95}, "angles_deg": {"O98–H102–H114": 138, "Ge113–H114–H102": 81, "H102–O98–Ge113": 78, "H114–Ge113–O98": 64}, "imaginary_wavenumber_per_cm": 1044, "stiff_vibrations_per_cm": [1468, 1949, 2089, 2138, 2178], "bonded_neighbours_Å": {"O98": "H102 1.10, Si74 1.65, Ge113 2.04", "H102": "O98 1.10", "Ge113": "H117 1.52, H116 1.52, H115 1.54, H114 1.95, O98 2.04", "H114": "Ge113 1.95"}, "bader_charges_e": {"O98": -1.46, "H102": 0.55, "Ge113": 1.49, "H114": -0.45}, "gap_eV": {"r²SCAN+rVV10": 5.02, "HSE06-D3(BJ)": 5.75}, "dipole_e_Å": -0.06}, {"state": "the path's end", "is": "a minimum", "energy_eV": -0.27, "lengths_Å": {"H102–H114": 0.75, "Ge113–O98": 1.79, "O98–H102": 2.98, "Ge113–H114": 3.54}, "stiff_vibrations_per_cm": [2152, 2172, 2174, 4298], "bonded_neighbours_Å": {"O98": "Si74 1.61, Ge113 1.79", "H102": "H114 0.75", "Ge113": "H117 1.52, H116 1.52, H115 1.52, O98 1.79", "H114": "H102 0.75"}, "bader_charges_e": {"O98": -1.47, "H102": 0.03, "Ge113": 1.57, "H114": -0.02}, "gap_eV": {"r²SCAN+rVV10": 6.54, "HSE06-D3(BJ)": 7.54}, "dipole_e_Å": 0.16}, {"state": "the surface after the step", "is": "a minimum", "lengths_Å": {"Ge113–O98": 1.8}, "stiff_vibrations_per_cm": [2152, 2171, 2183], "bonded_neighbours_Å": {"O98": "Si74 1.61, Ge113 1.80", "Ge113": "H116 1.52, H117 1.52, H115 1.53, O98 1.80"}, "bader_charges_e": {"O98": -1.48, "Ge113": 1.58}, "gap_eV": {"r²SCAN+rVV10": 6.47, "HSE06-D3(BJ)": 7.43}, "band_edges_from_the_vacuum_eV": {"r²SCAN+rVV10": {"highest_filled": -7.93, "lowest_empty": -1.46}, "HSE06-D3(BJ)": {"highest_filled": -8.71, "lowest_empty": -1.29}}, "dipole_e_Å": 0.1}, {"state": "the leaving gas", "is": "a molecule of H₂", "lengths_Å": {"H102–H114": 0.74}, "stiff_vibrations_per_cm": [4377], "bonded_neighbours_Å": {"H102": "H114 0.74", "H114": "H102 0.74"}, "bader_charges_e": {"H102": 0.03, "H114": -0.03}, "homo_lumo_gap_eV": {"r²SCAN+rVV10": 10.87, "HSE06-D3(BJ)": 11.46}}]}, "structures": {"about": "Positions in Å of the reacting groups and the atoms that hold them, with the vacuum along +z. The slab is periodic in its plane, so two bonded atoms may be printed a cell apart. The minima and saddles are r²SCAN+rVV10's.", "the path's start": "Si74 1.21 10.66 12.39; O98 1.47 11.32 13.85; H102 2.39 11.30 14.16; Ge113 -0.79 11.58 16.30; H114 0.38 12.52 16.54; H115 -1.35 11.83 14.90; H116 -1.88 11.86 17.33; H117 -0.33 10.14 16.42", "the saddle": "Si74 1.17 10.58 12.35; O98 1.30 11.18 13.88; H102 1.80 12.05 14.34; Ge113 0.23 11.45 15.59; H114 1.69 12.70 15.29; H115 -0.64 10.27 15.11; H116 -0.68 12.67 15.69; H117 0.96 11.03 16.86", "the path's end": "Si74 1.16 10.61 12.37; O98 1.23 11.30 13.82; H102 3.09 12.93 15.47; Ge113 0.42 10.82 15.35; H114 2.79 13.37 16.00; H115 -0.80 9.98 14.98; H116 0.03 12.15 16.00; H117 1.45 10.06 16.17"}, "run_times": ["search for the step's paths with the learned potential PET-MAD and D3(BJ) (117 atoms): 3,161 s on 16 vCPUs (AMD EPYC).", "first guesses at the step's saddles with the learned potential PET-MAD and D3(BJ) (117 atoms): 363 s on 16 vCPUs (AMD EPYC).", "searches for saddles and their ends with a learned potential, and not DFT, 3 runs (117 atoms): 32 to 127 s each on one shared H100.", "relaxations with a learned potential, and not DFT, 2 runs (115 to 117 atoms): 20 to 35 s each on one shared H100.", "checks of the proposed structures with the learned potential PET-MAD and D3(BJ), 2 runs (117 atoms): 31 to 171 s each on 8 vCPUs (AMD EPYC, Intel Xeon).", "search for the lowest product with the learned potential PET-MAD and D3(BJ) (117 atoms): 414 s on 16 vCPUs (AMD EPYC).", "single points of a molecule or a capped cluster in HSE06-D3(BJ), ωB97M-V, r²SCAN+rVV10, in a triple-zeta basis, in PySCF, 7 runs (2 to 11 atoms): 5 to 40 s each on 8 vCPUs (AMD EPYC).", "CCSD(T) of a molecule or a capped cluster in a triple-zeta basis, with MP2 in a quadruple-zeta one, in PySCF, 7 runs (2 to 11 atoms): 4 to 42 s each on 8 vCPUs (AMD EPYC)."]}